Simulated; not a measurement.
{"formula": "LiPdPaTe3", "space_group": "P2_1/m", "property": "band gap under pressure", "method": {"name": "r²SCAN+rVV10, from cells of slightly less and more volume with the shape and atoms relaxed, at 0 K", "program": "dft", "known_error": "In our tests of r²SCAN on nine mostly stiff crystals without moments, the gap's dE/d ln V was on average 1.0 eV from the measured one and its dE/dP 7 meV per GPa, though a soft crystal's error per GPa can be many times that."}, "notes": ["The slopes leave out spin–orbit coupling, which can change them.", "The remaining notes are on the crystal's structure and ground state.", "Few compounds of Pa have been made, so a missing competing phase is likelier than usual.", "Without spin–orbit coupling, a narrow gap in r²SCAN+rVV10 of a compound of Sb, Te, Hg or Tl can be too wide as well as too narrow."], "values": {"gap_slope_with_pressure_meV_per_GPa": null, "gap_slope_with_log_volume_eV": null, "least_direct_gap_slope_with_log_volume_eV": 2.39, "hydrostatic_bulk_modulus_GPa": 28.8}, "structure": {"cell": {"a": 7.918, "b": 4.059, "c": 9.684, "beta": 97.17}, "sites": [["Li", "2e", 0.1502, 0.25, 0.1633], ["Pd", "2e", 0.5714, 0.25, 0.5829], ["Pa", "2e", 0.6698, 0.25, 0.2831], ["Te", "2e", 0.1063, 0.25, 0.8493], ["Te", "2e", 0.2132, 0.25, 0.4781], ["Te", "2e", 0.5863, 0.25, 0.8595]], "relaxed_in": "r²SCAN+rVV10", "starting_structure": "a calculated one from the Alexandria database"}, "ground_state": {"method": "r²SCAN+rVV10", "program": "dft", "energy_above_hull_meV_per_atom": 6, "band_gap_eV": 0.45, "band_gap_with_spin_orbit_eV": 0.37, "magnetic_order": "none"}, "notes_on_the_results": {"notes": ["With 2% less and more volume (steps of 0.02 in ln V), and the shape and atoms relaxed, the pressure changes by +0.61 and −0.54 GPa, which is a bulk modulus of 28.8 GPa. Each 1% of volume changes a by 0.45%, b by 0.06% and c by 0.42%, and the angles too.", "The r²SCAN+rVV10 gap changes by −90 meV when squeezed and by +64 meV when stretched. Those make no single slope, as the bottom of the conduction bands moves to another k-point when stretched. The squeezed side alone gives a dE/d ln V of 4.51 eV and the stretched side 3.19, and neither counts as a result.", "The least direct gap changes by −50 meV when squeezed and by +46 meV when stretched, so its dE/d ln V is 2.39 eV and its dE/dP is −83.2 meV per GPa."]}, "run_times": {"this_property": ["r²SCAN+rVV10 relaxation in a fixed cell, 9 runs (12 atoms, 140 k-points): from 16 s (3 steps) to 36 s (5 steps) on 16 vCPUs, summing to 4.2 min.", "r²SCAN+rVV10 single point with band energies, 3 runs (12 atoms, 84 k-points): from 5 s to 13 s (both of those: bands at 46 k-points) on 16 vCPUs, summing to 26 s.", "Together these used 74 vCPU-minutes."]}}